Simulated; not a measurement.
{"formula": "AgPdCl2F4", "space_group": "P-1", "property": "magnetic ground state among collinear orders", "method": {"name": "r²SCAN", "program": "dft", "known_error": "On oxides and halides that come out as metals without a U in our tests, it told rightly whether a magnet has a net moment or is an antiferromagnet in 25 of 44, and gave moments to 32 of 38 that have no magnetic order. Its competing phases and elements may have used any of our builds. Put on one zero, their energies agreed within 0.13 meV per atom in nine of ten, but about one magnetic run in fifty ended in another state."}, "notes": ["The moments are spins alone, and a site's is that within a sphere whose radius is about 0.4 of its atom's shortest bond.", "A label such as F1 counts that element's sites, in the structure's order.", "Without a U, r²SCAN can turn an insulating oxide or halide with moments into a metal.", "r²SCAN can give a metal moments that are too large, or that the real one lacks, and can choose the wrong order."], "caution": "Some of these results are doubtful; see the notes after them.", "values": {"magnetic_order": "ferromagnetic", "kind_of_order_is_decided_in_this_method": false, "net_moment_μB_per_formula_unit": 0.99, "magnetisation_T": 0.091, "site_moments_μB": {"Ag": 0.39, "Pd": 0.04, "Cl": 0.16, "F1": 0.05}, "spin_polarisation_at_fermi_level_percent": -84, "list_of_orders": [{"order": "parallel spins", "energy_meV_per_magnetic_atom": 0}, {"order": "spins opposed in all of the Ag–Ag pairs at 4.94 Å, half at 5.62 Å and none at 5.69 Å", "energy_meV_per_magnetic_atom": 4.0}, {"order": "spins opposed in none of the Ag–Ag pairs at 4.94 Å, all at 5.62 Å and all at 5.69 Å", "energy_meV_per_magnetic_atom": 4.2}, {"order": "spins opposed in all of the Ag–Ag pairs at 4.94 Å, half at 5.62 Å and all at 5.69 Å", "energy_meV_per_magnetic_atom": 5.7}]}, "structure": {"cell": {"a": 4.936, "b": 5.618, "c": 5.629, "alpha": 69.83, "beta": 64.78, "gamma": 68.21}, "sites": [["Ag", "1a", 0, 0, 0], ["Pd", "1h", 0.5, 0.5, 0.5], ["Cl", "2i", 0.5026, 0.7492, 0.75], ["F", "2i", 0.1825, 0.3553, 0.806], ["F", "2i", 0.1928, 0.7848, 0.3709]], "relaxed_in": "r²SCAN", "starting_structure": "a calculated one, made by putting other elements into a structure from the Materials Project or the Crystallography Open Database and relaxing it with the learned potential PET-OMat"}, "ground_state": {"method": "r²SCAN", "program": "dft", "energy_above_hull_meV_per_atom": 34}, "notes_on_the_results": {"notes": ["By their coarse meshes of k-points, the list's energies can be several meV off.", "The polarisation is averaged over about 0.1 eV, and is negative since it favours the minority spin.", "The magnetic order is undecided, since the lowest states are too close to rank with confidence. One of them has opposed spins and no net moment, and the values are for another.", "This is the lowest state found from 15 collinear starts. The list's distances and energies, per Ag, are from rougher runs with fewer k-points, on the structure relaxed from parallel spins. With the two compared states relaxed and with the full k-points, the best other state lies 2.3 meV per Ag higher. The list leaves out further states, from +6.1 up.", "The majority spin has a gap of 0.90 eV, with the Fermi level within 0.05 eV of its lower edge."]}}